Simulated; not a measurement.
{"material": "amorphous Nb₀.₈Ti₀.₂O₂.₀₆N₀.₂₃ on 4H-SiC", "family": "amorphous insulators on GaN and silicon carbide", "design": {"channel": "4H-SiC", "host": "Nb", "guest": "Ti", "share": 0.2, "nitrogen": 0.1}, "what": "one cell of amorphous Nb₀.₈Ti₀.₂O₂.₀₆N₀.₂₃", "formula": "Nb25Ti6N7O64", "method": "Quenched from the melt with the learned potential PET-MAD, which also gave the vibrations, and relaxed with its cell in r²SCAN (our DFT code). The gap with vibrations is from one snapshot, so its difference from the gap at rest is noisy. A gap is at Γ. It passes over one filled level for every 20 anions, and up to as many empty ones that are spread over fewer than ten atoms. The optical permittivity is from r²SCAN in VASP.", "check_against_measurements": {"summary": "Barriers for holes were compared with 18 photoemission values from three groups, mostly of simple oxides on GaN. A change of insulator within one group's values was 0.63 eV off, against 1.03 eV for predicting no change, but among the metal oxides alone it was hardly better than predicting no change. Barriers for electrons failed the same check (1.6 eV off, no better than no change), and oxynitrides, the interface's own dipole and the other properties are unchecked.", "properties": {"barrier for holes": {"bar": "missed, with an error in a change of 0.63 eV, where 0.5 was allowed and predicting no change gives 1.03", "least_change_taken_as_resolved": "0.65 eV"}}, "failed": {"barrier for electrons": "an error in a change of 1.63 eV, against a bar of 0.50 and 1.60 for predicting no change"}}, "known_limit": "Against 12 measured cases on GaN and SiC, ten of this method's conduction edges were within about 0.8 eV, as often high as low. MgO's was about 3 eV too low, and that of an oxide of Al and Ti 1.5 eV too high. So a change in the barrier for electrons between insulators was no better than predicting none.", "caveats": ["By our own rule, a cell is partly crystallised if its cations' strongest Bragg peak is over half a perfect crystal's. Glassy ones have 0.15 to 0.4 of it, and some lie between.", "The hybrid's gaps of these glasses can miss those of real films by about 2 eV either way. Silica's is 9.9 eV against a measured 8.9 (Afanas'ev and Stesmans, 2000), and MgO's barriers on GaN are 2.3 eV for holes and 0.1 for electrons, against a measured 1.2 and 2.8 (Supardan and colleagues, 2019)."], "quench_ps": 14.1, "partly_crystallised": false, "gap_ev": {"r2scan": 3.147, "hse06": 3.929, "dielectric_dependent_pbe0": 4.736, "dielectric_dependent_pbe0_with_vibrations": 4.601}, "cations": {"Nb": {"anions_around": 5.04, "median_bond_angstrom": 1.92}, "Ti": {"anions_around": 4.833, "median_bond_angstrom": 1.861}}, "largest_force_left_ev_angstrom": 0.039, "structure_from_learned_potential": {"lattice_angstrom": [[12.227, 0.0, 0.0], [0.0, 12.227, 0.0], [0.0, 0.0, 12.227]], "sites_fractional": [["Nb", 0.9271, 0.1075, 0.1763], ["O", 0.9979, 0.5036, 0.4824], ["Nb", 0.0931, 0.7988, 0.6299], ["O", 0.9856, 0.9585, 0.1605], ["Ti", 0.8688, 0.8759, 0.0792], ["O", 0.8302, 0.215, 0.1096], ["O", 0.7457, 0.6845, 0.6211], ["Nb", 0.4858, 0.7886, 0.3041], ["O", 0.3638, 0.7321, 0.2435], ["O", 0.2758, 0.2649, 0.676], ["N", 0.6842, 0.0958, 0.4716], ["Nb", 0.1212, 0.87, 0.1017], ["O", 0.4863, 0.1988, 0.3425], ["O", 0.6144, 0.6959, 0.3085], ["O", 0.3927, 0.8908, 0.8731], ["Nb", 0.9763, 0.5091, 0.3349], ["Ti", 0.229, 0.6539, 0.2834], ["Nb", 0.5478, 0.3226, 0.2599], ["Nb", 0.5767, 0.345, 0.8019], ["Nb", 0.3214, 0.462, 0.3956], ["O", 0.0804, 0.3812, 0.3068], ["O", 0.2181, 0.8189, 0.9865], ["O", 0.4206, 0.257, 0.8564], ["O", 0.2676, 0.6265, 0.425], ["O", 0.6482, 0.3765, 0.1507], ["O", 0.562, 0.8525, 0.1699], ["O", 0.1376, 0.0116, 0.934], ["O", 0.0253, 0.073, 0.7356], ["O", 0.4962, 0.0567, 0.5379], ["Nb", 0.8938, 0.9847, 0.7339], ["O", 0.0177, 0.1478, 0.0378], ["O", 0.7996, 0.0122, 0.1376], ["Nb", 0.617, 0.0891, 0.6288], ["Nb", 0.4779, 0.1845, 0.9962], ["O", 0.1443, 0.1962, 0.4437], ["O", 0.7835, 0.6227, 0.8566], ["O", 0.4014, 0.8364, 0.6454], ["Nb", 0.874, 0.3354, 0.6949], ["Nb", 0.179, 0.1265, 0.0711], ["O", 0.4201, 0.4709, 0.5129], ["Nb", 0.2822, 0.1908, 0.8129], ["O", 0.3256, 0.1322, 0.9824], ["N", 0.8233, 0.422, 0.9864], ["Nb", 0.7782, 0.2126, 0.4268], ["O", 0.8411, 0.5935, 0.3287], ["O", 0.8905, 0.4129, 0.233], ["N", 0.2058, 0.9996, 0.1418], ["O", 0.2338, 0.2456, 0.1575], ["Ti", 0.005, 0.1368, 0.8725], ["Nb", 0.162, 0.2584, 0.2994], ["O", 0.4741, 0.4383, 0.308], ["O", 0.1507, 0.2197, 0.881], ["N", 0.2139, 0.4261, 0.529], ["O", 0.5795, 0.2198, 0.6874], ["O", 0.5496, 0.0491, 0.0207], ["Ti", 0.1679, 0.2804, 0.5655], ["O", 0.5908, 0.469, 0.9004], ["O", 0.7206, 0.368, 0.7477], ["O", 0.0551, 0.6569, 0.6357], ["Nb", 0.0665, 0.4837, 0.6314], ["Nb", 0.7996, 0.3611, 0.1243], ["O", 0.7776, 0.0576, 0.6729], ["N", 0.7163, 0.592, 0.1053], ["O", 0.1552, 0.7753, 0.2083], ["O", 0.9247, 0.4822, 0.7044], ["O", 0.2069, 0.8113, 0.53], ["O", 0.897, 0.0278, 0.8846], ["O", 0.6034, 0.2492, 0.9252], ["Nb", 0.2379, 0.915, 0.8681], ["O", 0.475, 0.2567, 0.1264], ["Nb", 0.7456, 0.6668, 0.233], ["Nb", 0.7345, 0.7288, 0.7538], ["O", 0.6261, 0.0487, 0.2478], ["Nb", 0.5472, 0.0668, 0.3836], ["N", 0.0415, 0.3263, 0.6324], ["Nb", 0.332, 0.4725, 0.6487], ["O", 0.9879, 0.8149, 0.0198], ["O", 0.1627, 0.8327, 0.7629], ["O", 0.5743, 0.9835, 0.7337], ["Ti", 0.4861, 0.8666, 0.7604], ["O", 0.9178, 0.2467, 0.8133], ["O", 0.2778, 0.5215, 0.2503], ["Ti", 0.344, 0.7388, 0.5477], ["O", 0.0703, 0.1466, 0.2332], ["O", 0.9745, 0.8928, 0.6191], ["O", 0.4682, 0.9369, 0.3494], ["N", 0.8316, 0.2769, 0.5534], ["O", 0.0747, 0.6053, 0.285], ["O", 0.2998, 0.3163, 0.3558], ["O", 0.8261, 0.7909, 0.1965], ["Nb", 0.7207, 0.5304, 0.9623], ["O", 0.7279, 0.8736, 0.0153], ["O", 0.2842, 0.048, 0.7715], ["Nb", 0.6434, 0.9646, 0.111], ["O", 0.8292, 0.8477, 0.7759], ["O", 0.6796, 0.3065, 0.3509], ["O", 0.3428, 0.6245, 0.6459], ["O", 0.456, 0.4204, 0.7281], ["O", 0.4534, 0.743, 0.4501], ["O", 0.5845, 0.7583, 0.7852], ["O", 0.1922, 0.4886, 0.7275], ["O", 0.8765, 0.1517, 0.32]]}, "structure_after_r2scan": {"lattice_angstrom": [[11.863, 0.067, -0.122], [0.067, 12.941, -0.089], [-0.122, -0.089, 11.96]], "sites_fractional": [["Nb", 0.9286, 0.1046, 0.1815], ["O", 0.0043, 0.4989, 0.4766], ["Nb", 0.0863, 0.7869, 0.633], ["O", 0.9879, 0.9627, 0.1754], ["Ti", 0.8691, 0.8811, 0.0885], ["O", 0.8304, 0.2109, 0.1185], ["O", 0.7637, 0.6877, 0.6215], ["Nb", 0.4831, 0.8008, 0.3032], ["O", 0.3611, 0.7387, 0.242], ["O", 0.2659, 0.2267, 0.6641], ["N", 0.6757, 0.0962, 0.4701], ["Nb", 0.1276, 0.8775, 0.1149], ["O", 0.476, 0.2019, 0.3424], ["O", 0.616, 0.714, 0.3072], ["O", 0.4003, 0.8807, 0.8846], ["Nb", 0.9777, 0.5088, 0.3267], ["Ti", 0.2273, 0.659, 0.2836], ["Nb", 0.5409, 0.3184, 0.2616], ["Nb", 0.5813, 0.342, 0.8014], ["Nb", 0.3309, 0.4757, 0.3906], ["O", 0.0857, 0.3939, 0.2773], ["O", 0.2278, 0.8229, 0.0031], ["O", 0.4164, 0.2438, 0.849], ["O", 0.267, 0.6291, 0.4267], ["O", 0.6399, 0.3748, 0.1509], ["O", 0.5536, 0.8655, 0.1671], ["O", 0.1411, 0.9999, 0.9404], ["O", 0.0195, 0.0553, 0.7335], ["O", 0.4804, 0.0678, 0.5384], ["Nb", 0.8877, 0.9698, 0.7321], ["O", 0.0123, 0.1289, 0.0323], ["O", 0.7944, 0.0119, 0.1434], ["Nb", 0.6071, 0.0894, 0.6312], ["Nb", 0.4798, 0.1838, 0.9912], ["O", 0.1451, 0.2218, 0.4305], ["O", 0.7772, 0.6141, 0.8567], ["O", 0.3946, 0.8443, 0.6489], ["Nb", 0.886, 0.3299, 0.6931], ["Nb", 0.1798, 0.1178, 0.0716], ["O", 0.431, 0.5012, 0.5117], ["Nb", 0.2796, 0.1681, 0.8063], ["O", 0.3283, 0.126, 0.9816], ["N", 0.8254, 0.422, 0.0008], ["Nb", 0.7768, 0.2023, 0.4283], ["O", 0.8427, 0.5947, 0.3194], ["O", 0.877, 0.4064, 0.25], ["N", 0.2133, 0.0039, 0.152], ["O", 0.2394, 0.2424, 0.1454], ["Ti", 0.9945, 0.1258, 0.8675], ["Nb", 0.1693, 0.2759, 0.2833], ["O", 0.4835, 0.4375, 0.3146], ["O", 0.1456, 0.1968, 0.8767], ["N", 0.2313, 0.4307, 0.5308], ["O", 0.5843, 0.2175, 0.6905], ["O", 0.5553, 0.0548, 0.0048], ["Ti", 0.1767, 0.2923, 0.5586], ["O", 0.588, 0.4617, 0.9043], ["O", 0.7226, 0.3677, 0.7491], ["O", 0.0513, 0.6495, 0.6346], ["Nb", 0.065, 0.4887, 0.6348], ["Nb", 0.7948, 0.3518, 0.1309], ["O", 0.7682, 0.0334, 0.6624], ["N", 0.705, 0.6025, 0.101], ["O", 0.1492, 0.7854, 0.2254], ["O", 0.9249, 0.4772, 0.7069], ["O", 0.1992, 0.8025, 0.5311], ["O", 0.8809, 0.0276, 0.8799], ["O", 0.6073, 0.2548, 0.9281], ["Nb", 0.2407, 0.9053, 0.8746], ["O", 0.4721, 0.2534, 0.1249], ["Nb", 0.7456, 0.6743, 0.2299], ["Nb", 0.7458, 0.726, 0.7575], ["O", 0.6104, 0.0541, 0.2417], ["Nb", 0.5345, 0.072, 0.3804], ["N", 0.0474, 0.3346, 0.6326], ["Nb", 0.3424, 0.4935, 0.6483], ["O", 0.9932, 0.8311, 0.0235], ["O", 0.1571, 0.8238, 0.7702], ["O", 0.5616, 0.9944, 0.7406], ["Ti", 0.4887, 0.8737, 0.7634], ["O", 0.9154, 0.2373, 0.81], ["O", 0.2891, 0.5356, 0.2462], ["Ti", 0.3454, 0.7436, 0.5523], ["O", 0.0732, 0.1588, 0.2256], ["O", 0.97, 0.88, 0.614], ["O", 0.4638, 0.9413, 0.3535], ["N", 0.8307, 0.2665, 0.5593], ["O", 0.0753, 0.6032, 0.2752], ["O", 0.305, 0.3368, 0.3423], ["O", 0.8321, 0.7895, 0.1964], ["Nb", 0.7191, 0.5258, 0.9645], ["O", 0.7269, 0.8786, 0.0147], ["O", 0.2892, 0.0289, 0.7782], ["Nb", 0.6372, 0.9691, 0.1057], ["O", 0.8453, 0.8365, 0.7872], ["O", 0.6822, 0.2922, 0.3439], ["O", 0.3501, 0.6386, 0.6556], ["O", 0.4525, 0.4153, 0.7249], ["O", 0.454, 0.7539, 0.452], ["O", 0.5942, 0.7714, 0.7732], ["O", 0.1975, 0.4977, 0.7286], ["O", 0.8831, 0.1398, 0.3317]]}, "run_times": ["r²SCAN and HSE06 on the channel's crystal in our DFT code (8 atoms): 8 s on 16 vCPUs (Intel Xeon).", "melt, quench and vibrations of the glass with PET-MAD, 6 runs (102 atoms): 1,437 to 2,042 s each on 4 vCPUs (AMD EPYC, Intel Xeon).", "r²SCAN relaxation of the glass in our DFT code, 6 runs (102 atoms): 473 to 756 s each on 16 vCPUs (AMD EPYC, Intel Xeon).", "levels of the glass in our DFT code, once with HSE06 and twice with dielectric-dependent PBE0, 6 runs (102 atoms): 294 to 626 s each on 16 vCPUs (AMD EPYC, Intel Xeon).", "melt and quench of the insulator on the channel with PET-MAD, 10 runs (278 atoms): 793 to 4,846 s each on 16 vCPUs (AMD EPYC, Intel Xeon).", "r²SCAN relaxation of the stack in our DFT code, 10 runs (374 atoms): 281 to 1,513 s each on 16 vCPUs (AMD EPYC, Intel Xeon)."]}